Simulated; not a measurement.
{"formula": "ErNiBC", "space_group": "P4/nmm", "property": "optical response and colour of a metal", "method": {"name": "r²SCAN", "program": "our DFT code", "known_error": "In our tests on 21 metals, its reflectance near 633 nm missed the measured one by 4 percentage points in the median, but by 19 to 28 in copper, TiN and AuAl₂, and in an earlier test by 38 in VN."}, "notes": ["The spectrum is that of independent particles, without local fields or spin–orbit coupling. The free electrons' damping isn't calculated, but taken as 0.1 eV. The transitions between bands are smeared by 0.1 eV, and their lifetimes, which would smooth peaks and dips, are left out.", "A reflectance is a flat surface's at normal incidence, and the colour is that of its mirror reflection in daylight. They and ε are means over polarisations. The film is free-standing and has that mean ε, and the sunlight is AM1.5G. The sphere is far smaller than the wavelength, and a value for a range is a mean over photon energy.", "The 4f electrons of Er are held in the core, so every transition from or to them is missing.", "The lowest plasmon is taken as the first energy at which ε₁ rises through zero with an ε₂ under 2, or under 5 if that zero is sharp. The strongest peak of energy loss can lie far higher. Over 8 eV ε₁ often grazes zero, so the plasmon can be many eV wide, and another zero could have counted. Its energy hasn't been tested against measurement.", "The remaining notes are on the crystal's structure and ground state.", "Er is calculated as trivalent, with its 4f electrons held in the core, so their moment and levels are left out. Its PAW file is pslibrary's, regenerated with an added f projector that was set by agreement with VASP."], "values": {"unscreened_plasma_energy_of_free_electrons_eV": 3.53, "polarisation_of_plasmon_and_onset": "none, as they are those of the mean ε", "lowest_plasmon_eV": 18.53, "interband_onset_eV": null, "reflectance_percent": {"450 nm": 48, "550 nm": 48, "633 nm": 50, "650 nm": 50}, "permittivity_at_633_nm": {"ε1": 1.5, "ε2": 21}, "interband_ε2": {"0.5 eV": 8.0, "0.75 eV": 20, "1 eV": 19, "1.25 eV": 23, "1.5 eV": 22, "2 eV": 20, "3 eV": 10, "5 eV": 4.9}, "colour_CIELAB": {"L*": 75, "a*": 1, "b*": 1, "C*": 1}, "sunlight_absorbed_by_an_opaque_piece_percent": 50, "daylight_through_a_10_nm_film_percent": 27, "width_of_hyperbolic_range_eV": 0.0, "absorption_of_a_small_sphere_in_water_um2_per_um3": {"400 to 700 nm": 17, "700 to 1350 nm": 5.9}, "mean_interband_ε2_from_800_to_2500_nm": 19}, "structure": {"origin_choice": 2, "cell": {"a": 3.531, "c": 7.51}, "sites": [["Er", "2c", 0.25, 0.25, 0.336], ["Ni", "2a", 0.75, 0.25, 0], ["B", "2c", 0.25, 0.25, 0.8532], ["C", "2c", 0.25, 0.25, 0.6547]], "relaxed_in": "r²SCAN", "starting_structure": "a calculated one from the Open Quantum Materials Database"}, "ground_state": {"method": "r²SCAN", "program": "our DFT code", "energy_above_hull_meV_per_atom": 0, "magnetic_order_without_4f_moments": "none"}, "notes_on_the_results": {"notes": ["The mean ε₁ first rises through zero at 0.59 eV, but with an ε₂ of 17 that is too damped to count as a plasmon. The lowest zero that is sharp, or has little loss, is the plasmon at 18.53 eV. By axis, the lowest plasmons are: none under 8 eV (a zero at 0.65 eV is too damped) across c and 6.35 eV (a zero at 0.54 eV is too damped) along c.", "Up to 8 eV, the mean ε₂ of the transitions between bands has a local peak of 23 at 1.3 eV. It is already over 1 at 0.3 eV, the lowest energy that is looked at, so no onset is given. A clear window, in which it stays under 1 just above the plasmon, is looked for only where the plasmon lies under 5 eV.", "At 633 nm, by axis, ε is 4.0 + 14i across c and −3.5 + 35i along c. Depending on the polarisation, it reflects 43% across c and 64% along c, a contrast of 21 points.", "The absorption of a small sphere of it in water has no strong, clear peak between 0.5 and 5 eV, but rises to 55 μm² per μm³ by 5 eV. The sphere's plasmon needs ε₁ near −3.5 and a small ε₂.", "From 4.30 eV to 6.34 eV, ε₁ is negative for one polarisation and positive for another, and that is the widest of several such stretches. But to count as hyperbolic it has to be larger in size than ε₂ in both, and no such range is 0.05 eV wide. Within that stretch it comes nearest at 5.56 eV, where ε is 2.7 + 5.2i across c and −2.3 + 4.4i along c."]}, "run_times": {"this_property": ["Our DFT code, r²SCAN single point with independent-particle optics (8 atoms, 576 k-points, 51 empty bands): 4.6 min on 4 vCPUs (AMD EPYC)."]}}